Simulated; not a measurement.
{"formula": "Zr2GeTe", "space_group": "R3m", "property": "optical response and colour of a metal", "method": {"name": "r²SCAN", "program": "dft", "known_error": "In our tests on 21 metals, its reflectance near 633 nm missed the measured one by 4 percentage points in the median, but by 19 to 28 in copper, TiN and AuAl₂, and in an earlier test by 38 in VN."}, "notes": ["The spectrum is that of independent particles, without local fields or spin–orbit coupling. The free electrons' damping isn't calculated, but taken as 0.1 eV. The transitions between bands are smeared by 0.1 eV, and their lifetimes, which would smooth peaks and dips, are left out.", "A reflectance is a flat surface's at normal incidence, and the colour is that of its mirror reflection in daylight. They and ε are means over polarisations. The film is free-standing and has that mean ε, and the sunlight is AM1.5G. The sphere is far smaller than the wavelength, and a value for a range is a mean over photon energy."], "caution": "Some of these results are doubtful; see the notes after them.", "values": {"unscreened_plasma_energy_of_free_electrons_eV": null, "polarisation_of_plasmon_and_onset": "none, as they are those of the mean ε", "lowest_plasmon_eV": null, "interband_onset_eV": null, "reflectance_percent": {"450 nm": 44, "550 nm": 47, "633 nm": 46, "650 nm": 47}, "permittivity_at_633_nm": {"ε1": 6.1, "ε2": 17}, "interband_ε2": {"0.5 eV": 66, "0.75 eV": 46, "1 eV": 30, "1.25 eV": 21, "1.5 eV": 19, "2 eV": 17, "3 eV": 14, "5 eV": 7.9}, "colour_CIELAB": {"L*": 74, "a*": -1, "b*": 2, "C*": 2}, "sunlight_absorbed_by_an_opaque_piece_percent": 50, "daylight_through_a_10_nm_film_percent": 27, "width_of_hyperbolic_range_eV": 0.0, "absorption_of_a_small_sphere_in_water_um2_per_um3": {"400 to 700 nm": 14, "700 to 1350 nm": 5.7}, "mean_interband_ε2_from_800_to_2500_nm": 34}, "structure": {"cell": {"a": 3.899, "c": 20.661}, "sites": [["Zr", "3a", 0, 0, 0], ["Zr", "3a", 0, 0, 0.1923], ["Ge", "3a", 0, 0, 0.5944], ["Te", "3a", 0, 0, 0.7632]], "relaxed_in": "r²SCAN", "starting_structure": "a calculated one from the Alexandria database"}, "ground_state": {"method": "r²SCAN", "program": "dft", "energy_above_hull_meV_per_atom": 24, "magnetic_order": "none"}, "notes_on_the_results": {"notes": ["In this method it is a semimetal, whose few free carriers depend on how the Fermi level is smeared. Their plasma energy comes out about 0.9 eV (1.0 across c and 0.7 along c), which is too rough to count as a value, and the plasmon gets none either.", "Up to 8 eV, the mean ε₂ of the transitions between bands has local peaks of 67 at 0.5 eV and 10 at 5.3 eV. It is already over 1 at 0.3 eV, the lowest energy that is looked at, so no onset is given.", "At 633 nm, depending on the polarisation, it reflects 45% across c and 50% along c, a contrast of 5 points.", "Between 0.5 and 5 eV, a small sphere of it in water absorbs with its most prominent peak at 4.84 eV, where its cross-section for each volume is 56 μm² per μm³ and ε is −0.37 + 7.9i for the polarisation that absorbs most. The sphere's plasmon needs ε₁ near −3.5 and a small ε₂.", "From 5.71 eV to 6.04 eV, ε₁ is negative for one polarisation and positive for another, and that is the widest of several such stretches. But to count as hyperbolic it has to be larger in size than ε₂ in both, and no such range is 0.05 eV wide. Within that stretch it comes nearest at 5.88 eV, where ε is 0.29 + 8.7i across c and −1.8 + 10i along c."]}, "run_times": {"this_property": ["r²SCAN single point with independent-particle optics (4 atoms, 864 k-points, 65 bands, k·p interpolation between the k-points): 46 s on 4 vCPUs (AMD EPYC)."]}}